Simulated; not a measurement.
{"material": "amorphous SiO₂/largely crystalline HfO₂ with an oxide layer of 50% Ba and 50% V", "family": "dipole layers between amorphous silica and largely crystalline hafnia", "design": {"dopant": "Ba", "codopant": "V", "share": 50}, "added_cations_1e14_per_cm2": {"Ba": 3.63, "V": 3.63}, "method": "Learned potentials made this structure. NEP89 quenched the two films, and PET-MAD relaxed them, and then, with every mass set to 25 u, melted the middle of the stack at 5000 K, held it at 3200 K for 4.5 ps, cooled it to 1400 K in 9 ps and then to 100 K, and relaxed it. r²SCAN at 500 eV (PAW, Γ point, dipole correction) then relaxed it for up to 12 steps, towards 0.12 eV/Å. Atoms tagged 0 stayed where the potentials put them, and those tagged 2 moved as one body. The undoped stacks' and crystalline oxides' values were calculated beforehand in the DFT code, with the same PAW files. A threshold shift is the vacuum step of a blank, which is the same stack with a layer of HfO₂, less this stack's.", "check_against_measurements": "This method missed its check: for six elements, differences between mean shifts were 0.32 V off, where 0.25 was allowed and predicting no change gives 0.44. That supports a large change's direction, and not its size. The other quantities are unchecked. No measured shift was compared for Ba. No measured shift was compared for V.", "limits": "There is no silicon channel, gate metal or fixed charge, and the layer was put at the interface by hand. The potentials have no explicit long-range electrostatics. PET-MAD's energies favour large dipoles more than r²SCAN's do, so it probably exaggerates differences between layers. The slab's free faces can set its gap. The melt's height is fixed by an assumed volume for each oxide, which the added thickness mostly repeats.", "note": "This is one small glass. Its step scatters from glass to glass by 0.6 to 1.2 V, depending on the layer, so only the mean of many is a prediction. A state's shares are as the DFT code divides it among the atoms, and another division would give other shares.", "zero_of_the_shifts": "The blank only adds HfO₂ to HfO₂, which should shift nothing, yet its vacuum step lies 0.26 ± 0.05 V from that of the stack with no layer, for an unknown cause. So the zero of these shifts is unsure by about that much, and those from the blank were mostly more negative than the measured ones.", "threshold_shift_of_all_cells_V": {"mean": -0.621, "standard_error": 0.083, "cells": 127, "mean_from_the_stack_with_no_layer": -0.362}, "r2SCAN": {"vacuum_step_hafnia_less_silica_eV": 0.063, "slab_gap_eV": 2.555, "highest_filled_state_shares": {"Si": 0.0, "O": 0.95, "Hf": 0.05, "Ba": 0.0, "V": 0.0}, "lowest_empty_state_shares": {"Si": 0.01, "O": 0.26, "Hf": 0.01, "Ba": 0.01, "V": 0.71}, "threshold_shift_V": -1.98, "largest_force_left_eV_per_angstrom": 0.109, "dopants": {"Ba": {"effective_coordination_number": 5.78, "oxygen_bond_angstrom": 2.728, "share_of_its_oxygens_on_Si": 0.3, "share_of_its_oxygens_on_Hf": 0.4}, "V": {"effective_coordination_number": 3.77, "oxygen_bond_angstrom": 1.705, "share_of_its_oxygens_on_Si": 0.2, "share_of_its_oxygens_on_Hf": 0.33}}, "Si_O_Si_bridges": 45, "oxygens_on_one_Si": 6, "O_O_bonds": 0}, "structure_from_the_learned_potentials": {"cell_angstrom": [10.5, 10.5, 30.0], "elements": "Si Si O O Si O Si O O O O O Si O O O Si O O O O Si O O Si O O O O O Si O O O O O O Si O O Si O O O Si O O O O O O Si O Si O O O Si O Si Si O Si Si Si Si Si O Si O Si O O O O Hf O Hf O O Hf O O Hf Hf Hf O Hf Hf O Hf O O O O O O O O Hf Hf O O O Hf Hf O Hf O O O O O Hf O O Hf Hf O O O Hf O O O O O Hf O O O Hf Hf O O O O Hf Hf Hf O O O O O Ba O V V O O O O O O O V O Ba O O Ba V Ba O O", "tags": "1110110010101001010011110011100110001110111001110010000001111010000001102221222211111211211112222121222122122211211222111121112111222122112121211111111111111111111111", "positions_angstrom": [[0.421, 8.232, 10.736], [10.2, 5.207, 11.445], [9.557, 7.988, 9.887], [8.092, 8.083, 7.858], [0.162, 2.752, 9.251], [0.329, 9.199, 14.933], [3.524, 4.917, 7.883], [3.116, 3.634, 6.939], [1.876, 8.744, 10.08], [4.098, 6.416, 5.392], [4.068, 3.082, 11.447], [0.769, 2.7, 5.962], [4.078, 8.251, 15.68], [2.774, 8.664, 6.362], [2.64, 6.227, 7.524], [7.588, 1.388, 9.827], [5.498, 5.743, 6.024], [0.155, 4.102, 10.274], [1.29, 6.825, 5.436], [4.812, 10.078, 5.956], [3.691, 7.196, 14.41], [4.391, 4.59, 10.86], [0.521, 6.663, 11.315], [3.48, 0.44, 10.856], [6.309, 0.128, 6.15], [5.06, 5.32, 7.53], [5.543, 7.696, 12.639], [3.998, 5.728, 11.944], [3.537, 4.712, 9.494], [6.863, 2.955, 7.593], [2.055, 2.389, 6.919], [5.118, 1.951, 9.321], [9.319, 2.955, 14.791], [10.346, 6.828, 7.777], [1.585, 2.335, 8.477], [8.13, 5.674, 8.871], [0.299, 0.098, 17.153], [7.256, 0.559, 11.196], [5.89, 1.302, 11.768], [6.619, 6.899, 5.968], [10.195, 0.719, 11.633], [0.066, 9.565, 11.615], [6.644, 7.072, 10.374], [3.594, 10.123, 8.391], [2.75, 7.057, 6.131], [8.518, 5.326, 11.354], [6.063, 4.581, 10.599], [4.467, 8.57, 10.372], [6.418, 1.572, 5.391], [9.166, 7.465, 5.536], [6.837, 9.516, 11.081], [3.431, 10.082, 6.784], [10.021, 4.987, 6.025], [7.791, 7.989, 6.25], [2.642, 0.963, 6.421], [6.151, 4.342, 5.416], [6.517, 0.387, 7.735], [4.695, 6.445, 13.305], [4.77, 7.432, 16.878], [3.29, 9.569, 9.887], [4.581, 1.672, 10.822], [9.66, 3.036, 7.946], [7.304, 5.615, 10.291], [9.029, 7.041, 8.697], [10.364, 6.546, 6.166], [6.956, 3.012, 5.96], [6.589, 1.735, 8.62], [8.534, 3.008, 5.564], [9.867, 3.431, 6.371], [10.357, 4.773, 12.991], [5.852, 8.234, 11.148], [7.341, 9.453, 5.697], [6.019, 7.41, 24.603], [8.411, 9.159, 22.596], [3.211, 0.409, 24.551], [5.577, 3.717, 19.152], [5.69, 2.16, 22.792], [9.828, 0.406, 23.081], [6.018, 0.41, 24.604], [3.162, 9.16, 22.594], [0.32, 7.49, 19.216], [7.086, 4.065, 20.428], [1.795, 3.913, 20.827], [2.932, 2.137, 20.484], [0.424, 3.888, 19.359], [7.163, 9.159, 24.181], [9.541, 7.443, 20.964], [8.22, 2.131, 20.476], [4.577, 7.41, 23.077], [4.333, 7.389, 20.808], [2.942, 9.117, 20.46], [9.803, 5.685, 19.148], [1.594, 9.171, 18.927], [5.69, 5.659, 22.791], [3.161, 2.16, 22.594], [0.769, 0.406, 24.607], [3.161, 5.663, 22.594], [4.306, 2.159, 18.956], [8.459, 3.91, 24.555], [8.279, 5.735, 20.461], [1.914, 5.656, 24.182], [6.018, 3.91, 24.605], [0.439, 9.158, 22.794], [5.659, 0.527, 17.124], [7.164, 5.659, 24.182], [1.914, 2.157, 24.181], [8.376, 5.378, 15.334], [7.163, 2.158, 24.182], [0.769, 3.907, 24.609], [3.21, 3.909, 24.55], [4.58, 5.562, 18.932], [9.568, 9.172, 19.102], [8.411, 2.16, 22.597], [5.535, 7.536, 18.978], [4.307, 9.202, 18.986], [3.211, 7.41, 24.553], [9.827, 7.407, 23.082], [4.578, 3.91, 23.077], [4.327, 0.426, 20.923], [1.816, 7.3, 20.595], [7.0, 7.318, 20.516], [3.034, 5.61, 20.397], [0.439, 5.657, 22.795], [1.823, 0.393, 20.754], [0.312, 7.638, 17.131], [6.801, 9.198, 18.85], [0.438, 2.158, 22.796], [5.596, 0.379, 19.248], [4.347, 3.87, 20.895], [1.56, 2.187, 18.941], [0.771, 7.407, 24.606], [1.916, 9.156, 24.18], [9.827, 3.907, 23.082], [3.971, 1.62, 15.12], [8.46, 7.41, 24.556], [8.46, 0.408, 24.554], [7.044, 0.388, 20.74], [8.124, 9.133, 20.472], [4.578, 0.411, 23.078], [0.402, 0.395, 19.287], [5.689, 9.16, 22.791], [9.571, 0.437, 20.954], [8.411, 5.661, 22.596], [7.263, 6.179, 18.235], [8.579, 0.782, 12.07], [6.926, 3.435, 13.466], [9.571, 3.866, 20.952], [0.891, 9.094, 16.459], [9.892, 4.504, 14.738], [10.295, 1.436, 10.134], [1.824, 5.35, 18.726], [0.635, 1.424, 12.656], [6.072, 4.131, 17.016], [6.864, 2.064, 18.91], [2.676, 8.965, 16.119], [5.429, 5.293, 14.09], [5.271, 0.64, 15.491], [0.709, 4.656, 15.69], [2.289, 0.06, 13.72], [4.895, 9.458, 14.937], [9.602, 2.085, 19.011], [3.372, 5.02, 16.463], [7.568, 5.031, 16.958], [8.439, 1.304, 16.73], [6.665, 1.243, 14.756], [8.652, 3.978, 17.533]]}, "structure_after_r2SCAN": {"cell_angstrom": [10.5, 10.5, 30.0], "elements": "Si Si O O Si O Si O O O O O Si O O O Si O O O O Si O O Si O O O O O Si O O O O O O Si O O Si O O O Si O O O O O O Si O Si O O O Si O Si Si O Si Si Si Si Si O Si O Si O O O O Hf O Hf O O Hf O O Hf Hf Hf O Hf Hf O Hf O O O O O O O O Hf Hf O O O Hf Hf O Hf O O O O O Hf O O Hf Hf O O O Hf O O O O O Hf O O O Hf Hf O O O O Hf Hf Hf O O O O O Ba O V V O O O O O O O V O Ba O O Ba V Ba O O", "tags": "1110110010101001010011110011100110001110111001110010000001111010000001102221222211111211211112222121222122122211211222111121112111222122112121211111111111111111111111", "positions_angstrom": [[0.464, 8.225, 10.714], [10.288, 5.194, 11.375], [9.589, 7.98, 9.872], [8.092, 8.083, 7.858], [0.173, 2.746, 9.234], [0.906, 8.905, 14.678], [3.524, 4.917, 7.883], [3.116, 3.634, 6.939], [1.929, 8.733, 10.069], [4.098, 6.416, 5.392], [4.106, 3.063, 11.449], [0.769, 2.7, 5.962], [4.494, 8.147, 15.515], [2.774, 8.664, 6.362], [2.64, 6.227, 7.524], [7.616, 1.413, 9.808], [5.498, 5.743, 6.024], [0.2, 4.119, 10.179], [1.29, 6.825, 5.436], [4.812, 10.078, 5.956], [3.907, 7.089, 14.342], [4.444, 4.555, 10.835], [0.58, 6.657, 11.262], [3.53, 0.423, 10.868], [6.309, 0.128, 6.15], [5.06, 5.32, 7.53], [5.672, 7.653, 12.562], [4.048, 5.726, 11.873], [3.562, 4.672, 9.482], [6.863, 2.955, 7.593], [2.055, 2.389, 6.919], [5.128, 1.945, 9.323], [9.622, 2.732, 14.554], [10.346, 6.828, 7.777], [1.585, 2.335, 8.477], [8.13, 5.674, 8.871], [0.849, -0.118, 16.857], [7.324, 0.562, 11.176], [5.945, 1.28, 11.755], [6.619, 6.899, 5.968], [10.27, 0.696, 11.609], [0.078, 9.556, 11.558], [6.72, 7.065, 10.327], [3.594, 10.123, 8.391], [2.75, 7.057, 6.131], [8.599, 5.302, 11.346], [6.111, 4.56, 10.576], [4.548, 8.582, 10.332], [6.418, 1.572, 5.391], [9.166, 7.465, 5.536], [6.926, 9.517, 11.026], [3.431, 10.082, 6.784], [10.021, 4.987, 6.025], [7.791, 7.989, 6.25], [2.642, 0.963, 6.421], [6.151, 4.342, 5.416], [6.517, 0.387, 7.735], [4.846, 6.378, 13.188], [5.29, 7.288, 16.61], [3.334, 9.561, 9.895], [4.624, 1.653, 10.833], [9.66, 3.036, 7.946], [7.357, 5.595, 10.309], [9.029, 7.041, 8.697], [10.364, 6.546, 6.166], [6.956, 3.012, 5.96], [6.589, 1.735, 8.62], [8.534, 3.008, 5.564], [9.867, 3.431, 6.371], [10.61, 4.654, 12.846], [5.94, 8.238, 11.092], [7.341, 9.453, 5.697], [6.641, 7.138, 24.313], [9.034, 8.887, 22.305], [3.834, 0.137, 24.26], [6.162, 3.462, 18.87], [6.312, 1.888, 22.502], [10.45, 0.134, 22.791], [6.641, 0.138, 24.313], [3.784, 8.889, 22.303], [0.933, 7.183, 18.96], [7.686, 3.804, 20.132], [2.403, 3.658, 20.526], [3.532, 1.879, 20.196], [1.011, 3.629, 19.081], [7.785, 8.887, 23.89], [10.154, 7.173, 20.67], [8.818, 1.876, 20.19], [5.199, 7.138, 22.786], [4.943, 7.124, 20.516], [3.528, 8.862, 20.186], [10.35, 5.407, 18.849], [2.156, 8.896, 18.666], [6.312, 5.387, 22.501], [3.783, 1.889, 22.304], [1.392, 0.134, 24.316], [3.783, 5.391, 22.304], [4.9, 1.905, 18.671], [9.082, 3.639, 24.265], [8.864, 5.476, 20.199], [2.537, 5.385, 23.891], [6.641, 3.639, 24.314], [1.062, 8.886, 22.503], [6.213, 0.288, 16.85], [7.786, 5.387, 23.891], [2.537, 1.886, 23.891], [8.806, 5.227, 15.093], [7.786, 1.887, 23.891], [1.391, 3.636, 24.319], [3.832, 3.638, 24.259], [5.142, 5.304, 18.627], [10.152, 8.89, 18.785], [9.033, 1.889, 22.306], [6.116, 7.293, 18.717], [4.89, 8.96, 18.72], [3.833, 7.138, 24.262], [10.449, 7.135, 22.791], [5.2, 3.639, 22.787], [4.93, 0.174, 20.642], [2.425, 7.038, 20.343], [7.604, 7.064, 20.236], [3.637, 5.356, 20.126], [1.061, 5.386, 22.504], [2.426, 0.141, 20.461], [0.91, 7.316, 16.861], [7.389, 8.943, 18.565], [1.061, 1.886, 22.506], [6.19, 0.12, 18.99], [4.96, 3.611, 20.6], [2.153, 1.933, 18.647], [1.393, 7.136, 24.316], [2.538, 8.884, 23.89], [10.449, 3.635, 22.792], [4.653, 1.66, 14.904], [9.082, 7.138, 24.266], [9.082, 0.136, 24.264], [7.654, 0.131, 20.451], [8.737, 8.87, 20.181], [5.201, 0.139, 22.788], [0.993, 0.132, 19.014], [6.312, 8.888, 22.5], [10.178, 0.162, 20.654], [9.033, 5.39, 22.306], [7.788, 5.914, 17.978], [8.654, 0.795, 12.032], [7.119, 3.29, 13.516], [10.178, 3.59, 20.659], [1.394, 8.824, 16.238], [10.273, 4.246, 14.57], [10.327, 1.439, 10.122], [2.371, 5.159, 18.469], [0.735, 1.383, 12.62], [6.609, 3.872, 16.688], [7.451, 1.809, 18.624], [3.178, 8.936, 16.053], [5.617, 5.198, 13.893], [5.802, 0.46, 15.238], [1.153, 4.27, 15.45], [2.503, 0.406, 13.92], [5.246, 9.344, 14.677], [10.184, 1.818, 18.714], [3.87, 4.854, 16.228], [8.095, 4.782, 16.709], [8.96, 0.992, 16.496], [7.227, 0.9, 14.48], [9.191, 3.711, 17.23]]}, "run_times": ["melt and quench of 2 cells with the learned potential PET-MAD, 64 runs (166 atoms): 2,913 to 5,235 s each on 4 vCPUs (AMD EPYC, Intel Xeon).", "r²SCAN relaxation, 128 runs (166 atoms): 122 to 1,188 s each on 16 vCPUs (AMD EPYC, Intel Xeon).", "HSE06 single point, 4 runs (166 atoms): 581 to 1,053 s each on 16 vCPUs (AMD EPYC)."]}